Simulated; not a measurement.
{"material": "MgS/Si₀.₀₆₂₅Ge₀.₉₃₇₅ on GaAs(110)", "family": "junctions between semiconductors of different families", "design": {"substrate": "GaAs", "face": "110", "first": "MgS", "second": "Si0.0625Ge0.9375"}, "junction": "MgS/Si₀.₀₆₂₅Ge₀.₉₃₇₅ on GaAs(110)", "substrate": "GaAs", "face": "110", "method": "VASP. Each layer is strained to the substrate's lattice and relaxed in r²SCAN+rVV10. Its band edges are HSE06's, plus the shift that spin–orbit coupling gives the valence edge in r²SCAN. A superlattice of the two, relaxed in r²SCAN, lines them up. An alloy's conduction edge is the centre of its lowest unfolded valley. Its valence edge comes from the centre of its cell's three top levels, split again by the standard three-band formula, with its parents' calculated splitting under this strain and the cell's own strength of spin–orbit coupling.", "check_against_measurements": {"summary": "Against 14 measured junctions between families, the barrier for holes missed by 0.38 eV on average and by up to 0.75. Ten have germanium or its tin alloy as one side, six of them from one laboratory, and all ten steps came out too large in size. Only two join a III–V to a II–VI, and both came out about 0.2 eV too small. The other two, with silicon and copper chloride, came out 0.6 eV too small, and silicon-rich layers were left out of these rules after that was seen. Ten were measured on (001), where the offset depends on the interface's make-up, and all were calculated on (110). Barriers for electrons missed by 0.34 on average, their changes were no better than predicting none, and the gaps weren't scored.", "properties": {"barrier for holes": {"bar": "missed, with values 0.38 eV off on average against a bar of 0.34, though its error in a change is 0.17 where predicting no change has 0.49", "least_change_taken_as_resolved": "0.65 eV"}}, "failed": {"barrier for electrons": "an error in a change of 0.34 eV, against a bar of 0.17 and 0.33 for predicting no change"}}, "limits": "The atoms are at rest and the interfaces abrupt. Each layer is taken as coherent and uniform, whether or not it could be grown so. This method's gaps are mostly too small, by up to about 0.3 eV in cubic III–V compounds, 0.5 in cubic II–VI ones and 0.9 in ZnO, so it can close a narrow gap that is really open. Real interfaces between families mix and dope each other, which is left out. Against the centre of the top levels in cells of 256 atoms, in r²SCAN without spin–orbit coupling, an alloy's valence edge was mostly within 0.04 eV, but up to 0.12 too low in alloys of very unlike anions, whose highest, partly localised level lay up to 0.18 above it. The small cell also mixes the valleys, so the conduction edge can lie 0.3 eV above the cell's lowest level, and is then uncertain by about 0.1.", "definition": "A barrier is the step in energy that a carrier meets in passing from the first layer into the second, as the mean of the superlattice's two interfaces. For electrons it is the second layer's conduction edge less the first's, and for holes the first layer's valence edge less the second's.", "barriers_eV": {"HSE06": {"electrons": -0.538, "holes": -3.198}, "HSE06 with spin–orbit coupling": {"electrons": -0.538, "holes": -3.258}}, "alignment_as_calculated": "of type I, with both carriers in the second layer, though its smaller barrier is near enough to zero for the method's error to change the type", "first_layer": {"material": "MgS", "cell": "four atoms", "unstrained_a_by_Vegards_law_A": 5.647, "mean_strain_in_plane_percent": 0.07, "strain_along_growth_axis_percent": -0.15, "mean_tensile_stress_in_plane_GPa": -0.1, "mean_bond_lengths_A": {"Mg–S": 2.445}, "band_gap_eV": {"HSE06": 4.554, "HSE06 with spin–orbit coupling": 4.532}, "HSE06_valleys_above_conduction_edge_eV": {"Γ": [0.0], "X": [0.29, 0.29, 0.29], "Δ": [0.49, 0.49, 0.5], "L": [1.71, 1.71, 1.72, 1.72]}, "r2SCAN_splitting_of_top_two_valence_bands_eV": 0.009, "structure_before_relaxing": {"cell_A": [[3.996, 0.0, 0.0], [0.0, 5.651, 0.0], [0.0, 0.0, 3.991]], "symbols": ["Mg", "S", "Mg", "S"], "positions_A": [[0.0, 0.0, 0.998], [0.0, 1.413, 2.994], [1.998, 2.826, 2.994], [1.998, 4.238, 0.998]]}, "structure_after_relaxing": {"cell_A": [[3.996, 0.0, 0.0], [0.0, 5.651, 0.0], [0.0, 0.0, 3.987]], "symbols": ["Mg", "S", "Mg", "S"], "positions_A": [[-0.0, -0.001, 0.997], [0.0, 1.414, 2.99], [1.998, 2.824, 2.99], [1.998, 4.239, 0.997]]}}, "second_layer": {"material": "Si0.0625Ge0.9375", "cell": "one special quasirandom structure of 32 atoms", "unstrained_a_by_Vegards_law_A": 5.637, "mean_strain_in_plane_percent": 0.25, "strain_along_growth_axis_percent": -0.15, "mean_tensile_stress_in_plane_GPa": 0.5, "mean_bond_lengths_A": {"Ge–Ge": 2.449, "Si–Ge": 2.41}, "band_gap_eV": {"HSE06": 0.819, "HSE06 with spin–orbit coupling": 0.736}, "HSE06_valleys_above_conduction_edge_eV": {"L": [0.0, 0.0, 0.05, 0.04], "Δ": [0.2, 0.2, 0.21], "Γ": [0.21], "X": [0.38, 0.36, 0.35]}, "splitting_of_top_two_valence_bands_from_its_parents_under_this_strain_eV": 0.02, "small_cells_own_highest_level_above_the_valence_edge_eV": 0.003, "structure_before_relaxing": {"cell_A": [[7.992, 0.0, 0.0], [0.0, 11.302, 0.0], [0.0, 0.0, 7.96]], "symbols": ["Ge", "Si", "Ge", "Ge", "Ge", "Ge", "Ge", "Ge", "Ge", "Ge", "Ge", "Ge", "Ge", "Ge", "Ge", "Si", "Ge", "Ge", "Ge", "Ge", "Ge", "Ge", "Ge", "Ge", "Ge", "Ge", "Ge", "Ge", "Ge", "Ge", "Ge", "Ge"], "positions_A": [[0.0, 0.0, 0.995], [0.0, 1.413, 2.985], [1.998, 2.826, 2.985], [1.998, 4.238, 0.995], [0.0, 0.0, 4.975], [0.0, 1.413, 6.965], [1.998, 2.826, 6.965], [1.998, 4.238, 4.975], [0.0, 5.651, 0.995], [0.0, 7.064, 2.985], [1.998, 8.476, 2.985], [1.998, 9.889, 0.995], [0.0, 5.651, 4.975], [0.0, 7.064, 6.965], [1.998, 8.476, 6.965], [1.998, 9.889, 4.975], [3.996, 0.0, 0.995], [3.996, 1.413, 2.985], [5.994, 2.826, 2.985], [5.994, 4.238, 0.995], [3.996, 0.0, 4.975], [3.996, 1.413, 6.965], [5.994, 2.826, 6.965], [5.994, 4.238, 4.975], [3.996, 5.651, 0.995], [3.996, 7.064, 2.985], [5.994, 8.476, 2.985], [5.994, 9.889, 0.995], [3.996, 5.651, 4.975], [3.996, 7.064, 6.965], [5.994, 8.476, 6.965], [5.994, 9.889, 4.975]]}, "structure_after_relaxing": {"cell_A": [[7.992, 0.0, 0.0], [0.0, 11.302, 0.0], [0.0, 0.0, 7.96]], "symbols": ["Ge", "Si", "Ge", "Ge", "Ge", "Ge", "Ge", "Ge", "Ge", "Ge", "Ge", "Ge", "Ge", "Ge", "Ge", "Si", "Ge", "Ge", "Ge", "Ge", "Ge", "Ge", "Ge", "Ge", "Ge", "Ge", "Ge", "Ge", "Ge", "Ge", "Ge", "Ge"], "positions_A": [[0.001, 0.023, 1.023], [0.004, 1.408, 2.99], [1.97, 2.801, 2.985], [1.993, 4.233, 0.999], [0.028, -0.001, 4.948], [0.005, 1.408, 6.961], [1.997, 2.824, 6.965], [1.993, 4.233, 4.971], [0.005, 5.656, 0.995], [0.005, 7.072, 2.989], [1.998, 8.499, 3.012], [1.993, 9.898, 0.999], [-0.0, 5.65, 4.975], [0.005, 7.072, 6.961], [1.994, 8.505, 6.937], [1.994, 9.897, 4.97], [3.995, -0.002, 0.996], [3.991, 1.408, 2.989], [6.021, 2.794, 2.989], [5.998, 4.233, 0.999], [3.968, -0.025, 4.974], [3.991, 1.407, 6.96], [5.994, 2.817, 6.961], [5.998, 4.233, 4.971], [3.991, 5.649, 0.999], [3.991, 7.071, 2.989], [5.994, 8.475, 2.986], [5.999, 9.897, 0.999], [3.996, 5.643, 4.971], [3.991, 7.072, 6.961], [5.998, 8.481, 6.964], [5.998, 9.897, 4.971]]}}, "superlattice_before_relaxing": {"cell_A": [[7.992, 0.0, 0.0], [0.0, 11.302, 0.0], [0.0, 0.0, 31.868]], "symbols": ["Mg", "S", "Mg", "S", "Mg", "S", "Mg", "S", "Mg", "S", "Mg", "S", "Mg", "S", "Mg", "S", "Mg", "S", "Mg", "S", "Mg", "S", "Mg", "S", "Mg", "S", "Mg", "S", "Mg", "S", "Mg", "S", "Mg", "S", "Mg", "S", "Mg", "S", "Mg", "S", "Mg", "S", "Mg", "S", "Mg", "S", "Mg", "S", "Mg", "S", "Mg", "S", "Mg", "S", "Mg", "S", "Mg", "S", "Mg", "S", "Mg", "S", "Mg", "S", "Ge", "Si", "Ge", "Ge", "Ge", "Ge", "Ge", "Ge", "Ge", "Ge", "Ge", "Ge", "Ge", "Ge", "Ge", "Si", "Ge", "Ge", "Ge", "Ge", "Ge", "Ge", "Ge", "Ge", "Ge", "Ge", "Ge", "Ge", "Ge", "Ge", "Ge", "Ge", "Ge", "Si", "Ge", "Ge", "Ge", "Ge", "Ge", "Ge", "Ge", "Ge", "Ge", "Ge", "Ge", "Ge", "Ge", "Si", "Ge", "Ge", "Ge", "Ge", "Ge", "Ge", "Ge", "Ge", "Ge", "Ge", "Ge", "Ge", "Ge", "Ge", "Ge", "Ge"], "positions_A": [[0.0, 11.301, 0.997], [0.0, 1.414, 2.99], [1.998, 2.824, 2.99], [1.998, 4.239, 0.997], [0.0, 11.301, 4.984], [0.0, 1.414, 6.977], [1.998, 2.824, 6.977], [1.998, 4.239, 4.984], [0.0, 11.301, 8.971], [0.0, 1.414, 10.964], [1.998, 2.824, 10.964], [1.998, 4.239, 8.971], [0.0, 11.301, 12.958], [0.0, 1.414, 14.951], [1.998, 2.824, 14.951], [1.998, 4.239, 12.958], [0.0, 5.65, 0.997], [0.0, 7.065, 2.99], [1.998, 8.475, 2.99], [1.998, 9.89, 0.997], [0.0, 5.65, 4.984], [0.0, 7.065, 6.977], [1.998, 8.475, 6.977], [1.998, 9.89, 4.984], [0.0, 5.65, 8.971], [0.0, 7.065, 10.964], [1.998, 8.475, 10.964], [1.998, 9.89, 8.971], [0.0, 5.65, 12.958], [0.0, 7.065, 14.951], [1.998, 8.475, 14.951], [1.998, 9.89, 12.958], [3.996, 11.301, 0.997], [3.996, 1.414, 2.99], [5.994, 2.824, 2.99], [5.994, 4.239, 0.997], [3.996, 11.301, 4.984], [3.996, 1.414, 6.977], [5.994, 2.824, 6.977], [5.994, 4.239, 4.984], [3.996, 11.301, 8.971], [3.996, 1.414, 10.964], [5.994, 2.824, 10.964], [5.994, 4.239, 8.971], [3.996, 11.301, 12.958], [3.996, 1.414, 14.951], [5.994, 2.824, 14.951], [5.994, 4.239, 12.958], [3.996, 5.65, 0.997], [3.996, 7.065, 2.99], [5.994, 8.475, 2.99], [5.994, 9.89, 0.997], [3.996, 5.65, 4.984], [3.996, 7.065, 6.977], [5.994, 8.475, 6.977], [5.994, 9.89, 4.984], [3.996, 5.65, 8.971], [3.996, 7.065, 10.964], [5.994, 8.475, 10.964], [5.994, 9.89, 8.971], [3.996, 5.65, 12.958], [3.996, 7.065, 14.951], [5.994, 8.475, 14.951], [5.994, 9.89, 12.958], [0.001, 0.023, 16.971], [0.004, 1.408, 18.938], [1.97, 2.801, 18.933], [1.993, 4.233, 16.947], [0.028, 11.301, 20.896], [0.005, 1.408, 22.909], [1.997, 2.824, 22.913], [1.993, 4.233, 20.919], [0.005, 5.656, 16.943], [0.005, 7.072, 18.937], [1.998, 8.499, 18.96], [1.993, 9.898, 16.947], [7.992, 5.65, 20.923], [0.005, 7.072, 22.909], [1.994, 8.505, 22.885], [1.994, 9.897, 20.918], [3.995, 11.3, 16.943], [3.991, 1.408, 18.937], [6.021, 2.794, 18.937], [5.998, 4.233, 16.947], [3.968, 11.277, 20.922], [3.991, 1.407, 22.908], [5.994, 2.817, 22.909], [5.998, 4.233, 20.919], [3.991, 5.649, 16.947], [3.991, 7.071, 18.937], [5.994, 8.475, 18.933], [5.999, 9.897, 16.947], [3.996, 5.643, 20.919], [3.991, 7.072, 22.909], [5.998, 8.481, 22.912], [5.998, 9.897, 20.919], [0.001, 0.023, 24.931], [0.004, 1.408, 26.898], [1.97, 2.801, 26.893], [1.993, 4.233, 24.907], [0.028, 11.301, 28.855], [0.005, 1.408, 30.869], [1.997, 2.824, 30.873], [1.993, 4.233, 28.878], [0.005, 5.656, 24.903], [0.005, 7.072, 26.897], [1.998, 8.499, 26.92], [1.993, 9.898, 24.907], [7.992, 5.65, 28.883], [0.005, 7.072, 30.869], [1.994, 8.505, 30.845], [1.994, 9.897, 28.878], [3.995, 11.3, 24.903], [3.991, 1.408, 26.897], [6.021, 2.794, 26.897], [5.998, 4.233, 24.907], [3.968, 11.277, 28.882], [3.991, 1.407, 30.868], [5.994, 2.817, 30.869], [5.998, 4.233, 28.879], [3.991, 5.649, 24.907], [3.991, 7.071, 26.897], [5.994, 8.475, 26.893], [5.999, 9.897, 24.907], [3.996, 5.643, 28.879], [3.991, 7.072, 30.869], [5.998, 8.481, 30.872], [5.998, 9.897, 28.879]]}, "superlattice_after_relaxing": {"cell_A": [[7.992, 0.0, 0.0], [0.0, 11.302, 0.0], [0.0, 0.0, 31.868]], "symbols": ["Mg", "S", "Mg", "S", "Mg", "S", "Mg", "S", "Mg", "S", "Mg", "S", "Mg", "S", "Mg", "S", "Mg", "S", "Mg", "S", "Mg", "S", "Mg", "S", "Mg", "S", "Mg", "S", "Mg", "S", "Mg", "S", "Mg", "S", "Mg", "S", "Mg", "S", "Mg", "S", "Mg", "S", "Mg", "S", "Mg", "S", "Mg", "S", "Mg", "S", "Mg", "S", "Mg", "S", "Mg", "S", "Mg", "S", "Mg", "S", "Mg", "S", "Mg", "S", "Ge", "Si", "Ge", "Ge", "Ge", "Ge", "Ge", "Ge", "Ge", "Ge", "Ge", "Ge", "Ge", "Ge", "Ge", "Si", "Ge", "Ge", "Ge", "Ge", "Ge", "Ge", "Ge", "Ge", "Ge", "Ge", "Ge", "Ge", "Ge", "Ge", "Ge", "Ge", "Ge", "Si", "Ge", "Ge", "Ge", "Ge", "Ge", "Ge", "Ge", "Ge", "Ge", "Ge", "Ge", "Ge", "Ge", "Si", "Ge", "Ge", "Ge", "Ge", "Ge", "Ge", "Ge", "Ge", "Ge", "Ge", "Ge", "Ge", "Ge", "Ge", "Ge", "Ge"], "positions_A": [[-0.002, 11.134, 1.048], [-0.002, 1.179, 3.078], [1.998, 2.561, 2.993], [1.998, 4.053, 1.019], [0.0, 11.039, 5.033], [0.0, 1.162, 7.007], [1.998, 2.565, 6.962], [1.998, 3.987, 4.978], [0.0, 11.043, 8.989], [0.0, 1.159, 10.979], [1.998, 2.56, 10.909], [1.998, 3.989, 8.939], [-0.0, 11.038, 12.971], [-0.0, 1.234, 14.949], [2.0, 2.66, 14.887], [2.0, 4.005, 12.859], [0.004, 5.489, 1.049], [0.0, 6.828, 3.083], [1.998, 8.212, 2.977], [1.999, 9.707, 0.998], [0.001, 5.387, 5.037], [0.0, 6.815, 7.006], [1.998, 8.219, 6.958], [1.998, 9.637, 4.968], [0.0, 5.392, 8.984], [0.0, 6.814, 10.969], [1.997, 8.215, 10.914], [1.998, 9.64, 8.94], [-0.0, 5.386, 12.953], [-0.001, 6.876, 14.929], [1.995, 8.312, 14.91], [1.998, 9.652, 12.874], [3.997, 11.135, 1.061], [3.997, 1.18, 3.087], [5.994, 2.567, 2.985], [5.993, 4.055, 1.003], [3.996, 11.037, 5.037], [3.996, 1.163, 7.007], [5.994, 2.566, 6.96], [5.994, 3.988, 4.975], [3.996, 11.042, 8.985], [3.996, 1.16, 10.969], [5.994, 2.56, 10.91], [5.994, 3.989, 8.939], [3.996, 11.036, 12.954], [3.996, 1.227, 14.927], [5.992, 2.665, 14.895], [5.992, 4.004, 12.862], [3.992, 5.494, 1.041], [3.995, 6.827, 3.08], [5.994, 8.21, 2.994], [5.993, 9.701, 1.02], [3.995, 5.387, 5.036], [3.995, 6.815, 7.007], [5.994, 8.217, 6.962], [5.994, 9.638, 4.978], [3.996, 5.392, 8.987], [3.996, 6.814, 10.972], [5.994, 8.213, 10.91], [5.994, 9.641, 8.94], [3.996, 5.392, 12.961], [3.997, 6.876, 14.946], [5.997, 8.314, 14.899], [5.994, 9.653, 12.865], [0.001, 0.131, 17.089], [0.005, 1.698, 18.928], [1.968, 3.089, 18.942], [1.993, 4.351, 16.854], [0.027, 11.564, 20.875], [0.004, 1.678, 22.889], [1.997, 3.096, 22.93], [1.994, 4.5, 20.934], [0.005, 5.755, 17.055], [0.006, 7.364, 18.916], [1.998, 8.79, 18.983], [1.985, 10.018, 16.874], [7.991, 5.916, 20.898], [0.005, 7.342, 22.888], [1.993, 8.776, 22.905], [1.994, 10.165, 20.943], [3.995, 11.4, 17.051], [3.991, 1.696, 18.915], [6.023, 3.08, 18.953], [5.999, 4.355, 16.868], [3.968, 11.544, 20.9], [3.991, 1.678, 22.891], [5.994, 3.089, 22.928], [5.997, 4.499, 20.938], [3.992, 5.744, 17.069], [3.99, 7.364, 18.917], [5.994, 8.765, 18.941], [6.007, 10.024, 16.856], [3.996, 5.911, 20.895], [3.99, 7.342, 22.889], [5.998, 8.751, 22.931], [5.997, 10.161, 20.937], [0.001, 0.292, 24.911], [0.004, 1.676, 26.874], [1.97, 3.065, 26.916], [1.993, 4.504, 24.928], [0.03, 11.589, 28.829], [0.005, 1.518, 30.943], [1.997, 2.922, 30.767], [1.992, 4.519, 28.901], [0.004, 5.927, 24.885], [0.004, 7.334, 26.881], [1.999, 8.758, 26.942], [1.993, 10.166, 24.929], [7.991, 5.937, 28.877], [0.013, 7.199, 30.96], [1.993, 8.613, 30.72], [1.993, 10.19, 28.886], [3.995, 11.57, 24.888], [3.993, 1.674, 26.882], [6.022, 3.06, 26.92], [5.998, 4.504, 24.928], [3.967, 11.566, 28.874], [3.991, 1.525, 30.964], [5.995, 2.912, 30.756], [5.999, 4.519, 28.901], [3.991, 5.919, 24.887], [3.992, 7.332, 26.878], [5.993, 8.739, 26.92], [5.999, 10.166, 24.929], [3.996, 5.926, 28.867], [3.983, 7.202, 30.946], [5.998, 8.58, 30.759], [5.999, 10.189, 28.9]]}, "run_times": ["r²SCAN+rVV10 relaxation of a strained layer in VASP, 2 runs (4 to 32 atoms): 64 to 1,874 s each on 16 vCPUs (Intel Xeon).", "r²SCAN and HSE06 levels of a strained layer in VASP, 2 runs (4 to 32 atoms): 69 to 3,220 s each on 16 vCPUs (Intel Xeon).", "r²SCAN levels of a strained layer, without and with spin–orbit coupling, in VASP, 2 runs (4 to 32 atoms): 46 to 1,085 s each on 16 vCPUs (AMD EPYC).", "r²SCAN relaxation of the superlattice in VASP (128 atoms): 3,133 s on 60 vCPUs (AMD EPYC)."]}